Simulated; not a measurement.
{"formula": "Rb3Mg2NpS6", "space_group": "C2/m", "property": "Bader charges", "method": {"name": "r²SCAN+rVV10, with Bader's analysis of the density", "program": "our DFT code", "known_error": "In our tests on over 100 crystals, our DFT code's and VASP's mean charges of an element differed by 0.01 e in the median, and by about 0.3 e at most, in perchlorates, where our DFT code's match a calculation with all the electrons."}, "notes": ["A Bader charge is not an oxidation state: in a salt it's usually smaller, and in an alloy it also counts how the atoms share the space.", "Our own script averages the atoms' charges, and gives any maximum of the density on a bond between two like atoms of a non-metal or metalloid to those atoms.", "The values leave out spin–orbit coupling.", "The remaining notes are on the crystal's structure and ground state.", "A partly filled 5f shell has several states in r²SCAN, and a calculation can end in one that is up to 0.1 eV per atom above the lowest, with another gap and another ranking of the magnetic orders.", "The ground state's moments on neptunium are the spins alone, without the orbital moments that spin–orbit coupling brings. The real moments on neptunium, and their order, may be quite different, or they may vanish.", "r²SCAN puts the filled 5f levels of neptunium too high and the empty ones too low, so the real gap may be much wider than r²SCAN's.", "r²SCAN+rVV10 can choose the wrong magnetic order, or give one to a crystal that really has none."], "caution": "The crystal's structure or ground state is in some doubt; see the notes after the results.", "structure": {"cell": {"a": 6.718, "b": 11.708, "c": 7.899, "beta": 106.5}, "sites": [["Rb", "2a", 0, 0, 0], ["Rb", "4g", 0, 0.3293, 0], ["Mg", "4h", 0, 0.1665, 0.5], ["Np", "2d", 0, 0.5, 0.5], ["S", "4i", 0.2334, 0, 0.6881], ["S", "8j", 0.2271, 0.3346, 0.6856]], "relaxed_in": "r²SCAN+rVV10", "starting_structure": "a calculated one from the Alexandria database"}, "values": {"mean_charges_e": {"Rb": 0.79, "Mg": 1.71, "Np": 2.08, "S": -1.31}, "mean_basin_volumes_Å3": {"Rb": 26.2, "Mg": 6.0, "Np": 18.1, "S": 31.5}}, "ground_state": {"method": "r²SCAN+rVV10", "program": "our DFT code", "energy_above_hull_meV_per_atom": 53, "magnetic_order": "antiferromagnetic", "kind_of_order_is_decided_in_this_method": false}, "notes_on_the_results": {"notes": ["The remaining notes are on the crystal's structure and ground state.", "The magnetic order is undecided, since the lowest states are too close to rank with confidence.", "The gap depends on the order: in r²SCAN+rVV10 and on the same k-points, another state, with a net moment of 2.0 μB per formula unit, has a gap that is 0.17 eV narrower.", "In its magnetic order, a distortion strains the crystal by up to 0.5%, which is averaged out in the structure that is given."]}, "run_times": {"this_property": ["Our DFT code, r²SCAN+rVV10 single point with Bader charges (24 atoms, 90 k-points, spin-polarised): 2.7 min on 16 vCPUs (Intel Xeon)."]}}